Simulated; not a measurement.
{"step": "CHOH* → HCO* + H*", "face": "ScSi(010)", "about": "Part of a network of reactions for the thermal atomic layer deposition of ScSi on itself. The slab was cut from the crystal at rev-vdW-DF2's lattice (a = 3.975, b = 9.870, c = 3.658 Å), and is 7.6 Å thick, with its lowest 50% of atoms held and Sc and Si outermost. In rev-vdW-DF2 it had the lowest surface energy of 26 endings of 9 low-index faces that aren't polar, each in its smallest cell, at chemical potentials midway between those of the film's equilibria with its two neighbouring solids. In rev-vdW-DF2's tests of this slab with Cl, CO and an adatom, a finer k-mesh than the energies' moved an energy of adsorption by up to 0.01 eV (0.6%), a wider cell (where the site was the same) by 0.007 eV (0.3%), and more held layers by 0.02 eV (1.1%), where the percentages are of those energies' mean size. Its low work function can bring the program's warning of density in the vacuum, but 7.5 Å more vacuum moved the energies of HN(CH₃)₂, CH₃ and Br by at most 0.001 eV (0.1% of their binding).", "method": "Plane-wave PAW DFT in our DFT code. rev-vdW-DF2 made the structures and vibrations, from starts that learned potentials proposed, and r²SCAN+rVV10, optB88-vdW and RPBE are single points on those structures. optB88-vdW is close kin to rev-vdW-DF2, so their agreement shows little, and RPBE has no dispersion, so it binds large fragments too weakly. A star marks what is adsorbed. Each fragment is alone in its cell on a clean face, where a film that grows is crowded and rough. Energies are electronic, with no zero-point energy unless they say so. The slab is Sc32Si32, with its lowest 32 atoms held, in a cell of 1.16 nm² by 22.5 Å, with a dipole correction. Its k-mesh is 2×2 shifted for structures and 3×3 for energies, which are extrapolated from a Gaussian smearing of 0.2 eV. Each energy had a search for lower electronic states. rev-vdW-DF2's also tested for a magnet, and the other methods have spin only where it found one. Wavenumbers are with the slab held still, so by the reduced mass the stretch of a bond to one of its atoms is too low, by up to about half where that atom is much the lighter. Reactants and products are each at their lowest found, and apart, from runs that aren't among those timed here. Atoms count as bonded within 1.22 times the sum of their covalent radii plus 0.1 Å, and hollows of different stacking aren't told apart.", "search": "The learned potential PET-MAD began 18 scans and 40 guesses with the bonds half made, and refined the lowest, which it also tried at 24 other places. Another learned potential climbed from 32 copies of the lowest tops. DFT tried 4 of the lowest paths, and a lower one may exist. Moves between sites and conformers are taken to be faster than the step. One calculator jumped between all these structures, which is the likely cause of any warning on its trajectory's energy.", "known_errors": ["Against 15 barriers of small molecules on Ru, Rh, Ir and NiAl, derived from measurements (three are those of functionals that match molecular beams, one of them RPBE), the mean absolute error was 0.41 eV (46% of the mean size) in rev-vdW-DF2, 0.50 (55%) in r²SCAN+rVV10, 0.35 (39%) in optB88-vdW and 0.16 (18%) in RPBE. On average rev-vdW-DF2 put the 7 from the gas 0.56 eV (77%) too low, the 5 splittings on the surface 0.29 eV (31%) too low and the 3 recombinations 0.28 eV (22%) too high. In rev-vdW-DF2, 29 differences between them of over 0.2 eV (0.87 on average) were 58% off, and 86% had the right sign. So rev-vdW-DF2 missed our pass mark (0.2 eV and 25%, with differences under 50% off and 85% right in sign). RPBE met it. Trends between faces are barely tested. No measured case had a halogen, a precursor or a large ligand, or was on Mo or a silicide.", "A random 162 steps were searched again on PET-MAD alone, about three times as hard and from another seed. In rev-vdW-DF2 its top was over 0.1 eV lower (about 14% of a typical barrier) in 24, and that much higher in 11. Only 10 of the lower ones were converged saddles that lead to the products, and those were at most 0.5 eV lower.", "As a test of the program alone, VASP made r²SCAN+rVV10 single points on the same structures for 1099 steps of smaller fragments without spin. Its barriers differed from our DFT code's by a mean 0.004 eV (0.6% of their mean size), and by at most 0.03."], "outcome": "The top is a saddle that was converged on DFT's forces, with a negative curvature along its mode. DFT relaxations from its two sides gave the structures before and after it. Those could stop at 0.05 eV/Å, so either may be a shelf and no true minimum.", "top_above_the_reactants_eV": {"rev-vdW-DF2": 0.58, "r²SCAN+rVV10": 0.67, "optB88-vdW": 0.61, "RPBE": 0.62, "range": "0.09 eV, 15% of their mean size (0.09 eV without RPBE)"}, "reaction_energy_eV": {"rev-vdW-DF2": -1.37, "r²SCAN+rVV10": -1.42, "optB88-vdW": -1.44, "RPBE": -1.25, "range": "0.19 eV, 14% of their mean size (0.07 eV without RPBE)", "signs": "agree"}, "rates": {"about": "By transition-state theory, at kT/h over the highest in free energy of the top and the two sides, with no tunnelling, diffusion or count of equivalent paths. Where two fragments meet, a constant is per site, and is to be multiplied by both coverages. The adsorbate's atoms vibrate harmonically on a rigid slab, with imaginary modes and those under 50 cm⁻¹ raised to that, which understates the entropy of what is loosely bound.", "°C": [200, 300, 400], "forward": {"rev-vdW-DF2_zero_point_change_to_the_top_eV": -0.22, "rev-vdW-DF2_prefactor_over_the_top_at_300_°C_per_s": "1.1e+13", "log10_rate_constant_per_s": {"rev-vdW-DF2": [9.1, 9.9, 10.4], "r²SCAN+rVV10": [8.1, 9.0, 9.7], "optB88-vdW": [8.7, 9.6, 10.1], "RPBE": [8.7, 9.5, 10.1], "range": [1.0, 0.9, 0.7], "range_without_RPBE": [1.0, 0.9, 0.7]}}, "backward": {"rev-vdW-DF2_zero_point_change_to_the_top_eV": -0.06, "rev-vdW-DF2_prefactor_over_the_top_at_300_°C_per_s": "2.1e+13", "log10_rate_constant_per_s": {"rev-vdW-DF2": [-6.8, -3.3, -0.7], "r²SCAN+rVV10": [-8.3, -4.5, -1.8], "optB88-vdW": [-8.0, -4.2, -1.5], "RPBE": [-6.0, -2.6, -0.1], "range": [2.3, 1.9, 1.7], "range_without_RPBE": [1.5, 1.2, 1.1]}}}, "in_rev-vdW-DF2": {"apart": {"CHOH*": "C to 2 Sc and 1 Si; O to 1 Sc", "HCO*": "C to 2 Sc and 1 Si; O to 2 Sc", "H*": "H to 2 Sc"}, "along_the_path": {"before": {"eV_against_the_top_on_the_structures_mesh": -0.37, "parting_O3–H4_Å": 0.98, "bonded": "C to 1 Sc and 1 Si; O to 1 Sc"}, "top": {"eV_against_the_top_on_the_structures_mesh": 0.0, "parting_O3–H4_Å": 1.22, "bonded": "C to 2 Sc; H to 1 Sc; O to 1 Sc"}, "after": {"eV_against_the_top_on_the_structures_mesh": -1.12, "parting_O3–H4_Å": 2.51, "bonded": "C to 2 Sc; O to 1 Sc; H to 2 Sc and 1 Si"}}, "at_the_top": {"bonds_to_the_slab_Å": {"C1–Sc(s)": [2.15, 2.27], "H2–Sc(s)": [2.26], "O3–Sc(s)": [2.22]}, "own_bonds_Å": {"C1–H2": 1.14, "C1–O3": 1.36, "O3–H4": 1.22}, "bader_charge_e": -1.2, "bader_charges_e": {"C1": -0.14, "H2": -0.05, "O3": -1.08, "H4": 0.07}, "work_function_eV": {"clean": 2.93, "with_it": 3.39}, "d_band_centre_of_the_bonded_atoms_when_clean_eV": 1.38, "largest_move_of_a_slab_atom_Å": 0.3, "wavenumbers_cm-1": "1063i 161 201 239 314 385 434 655 1031 1197 1252 2623", "structure_Å": "C1 0.00 0.00 1.55; H2 0.43 0.87 2.14; O3 -1.18 -0.46 2.04; H4 -2.06 0.13 1.44; Sc(s) 1.42 0.74 0.11; Sc(s) -0.77 -1.66 0.21"}}, "run_times": ["a search for a fragment's poses with the learned potential PET-MAD (68 atoms): 228 s on 16 vCPUs (Intel Xeon).", "a search for a step's saddles with the learned potential PET-MAD (68 atoms): 705 s on 16 vCPUs (AMD EPYC).", "rev-vdW-DF2 search for a saddle and its ends in our DFT code, with the learned potential PET-MAD choosing the steps, 2 runs (68 atoms): 962 to 1,905 s each on 16 vCPUs (Intel Xeon).", "rev-vdW-DF2 relaxation of a slab in our DFT code (64 atoms): 66 s on 16 vCPUs (Intel Xeon).", "rev-vdW-DF2 single point on a slab in our DFT code, with a search for lower electronic states, 3 runs (64 to 68 atoms): 38 to 392 s each on 16 vCPUs (AMD EPYC, Intel Xeon).", "r²SCAN+rVV10 single point on a slab in our DFT code, with a search for lower electronic states, 2 runs (64 to 68 atoms): 122 to 267 s each on 16 vCPUs (AMD EPYC, Intel Xeon).", "optB88-vdW single point on a slab in our DFT code, with a search for lower electronic states, 2 runs (64 to 68 atoms): 32 to 47 s each on 16 vCPUs (AMD EPYC).", "RPBE single point on a slab in our DFT code, with a search for lower electronic states, 2 runs (64 to 68 atoms): 60 to 111 s each on 16 vCPUs (Intel Xeon).", "searches for saddles and their ends with a learned potential, and not DFT (68 atoms): 16 s on one shared H100.", "rev-vdW-DF2 force constants of an adsorbate by finite differences in our DFT code (68 atoms): 402 s on 16 vCPUs (Intel Xeon)."]}